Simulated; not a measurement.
{"fragment": "Al(CH2CHCH2)", "formula": "AlC3H5", "face": "NiAl(100)", "about": "Part of a network of reactions for the thermal atomic layer deposition of NiAl on itself. The slab was cut from the crystal at rev-vdW-DF2's lattice (a = 2.881 Å), and is 8.6 Å thick, with its lowest 57% of atoms held and Al outermost. In rev-vdW-DF2 its surface energy is 26% above that of the lowest face that was tried, (110), at chemical potentials midway between those of the film's equilibria with its two neighbouring solids. In rev-vdW-DF2's tests of this slab with Cl, CO and an adatom, a finer k-mesh than the energies' moved an energy of adsorption by up to 0.02 eV (1.4%), a wider cell (where the site was the same) by 0.007 eV (0.4%), and more held layers by 0.03 eV (1.9%), where the percentages are of those energies' mean size.", "method": "Plane-wave PAW DFT. rev-vdW-DF2 made the structures and vibrations, from starts that learned potentials proposed, and r²SCAN+rVV10, optB88-vdW and RPBE are single points on those structures. optB88-vdW is close kin to rev-vdW-DF2, so their agreement shows little, and RPBE has no dispersion, so it binds large fragments too weakly. A star marks what is adsorbed. Each fragment is alone in its cell on a clean face, where a film that grows is crowded and rough. Energies are electronic, with no zero-point energy unless they say so. The slab is Al48Ni36, with its lowest 48 atoms held, in a cell of 1.00 nm² by 25 Å, with a dipole correction. Its k-mesh is 2×2 shifted for structures and 3×3 shifted for energies, which are extrapolated from a Gaussian smearing of 0.2 eV. Each energy had a search for lower electronic states. rev-vdW-DF2's also tested for a magnet, and the other methods have spin only where it found one. Free molecules and solids were relaxed in rev-vdW-DF2 too, in cells and meshes of their own, and each method has one cutoff for them and the slab. Atoms count as bonded within 1.22 times the sum of their covalent radii plus 0.1 Å, and hollows of different stacking aren't told apart. Wavenumbers are with the slab held still, so by the reduced mass the stretch of a bond to one of its atoms is too low, by up to about half where that atom is much the lighter.", "search": "The learned potential PET-MAD relaxed 112 starts, which were made by docking it at random sites. It then tried 64 changes to the lowest. Another learned potential relaxed 144 more starts. DFT relaxed 5 of the proposed structures.", "known_errors": ["Against 9 binding energies of H, O and small molecules on Ru, Rh and Ir, derived from measurements, the mean absolute error was 0.33 eV (29% of the mean size) in rev-vdW-DF2, 0.49 (43%) in r²SCAN+rVV10, 0.33 (29%) in optB88-vdW and 0.29 (25%) in RPBE. In rev-vdW-DF2, all of them were too strong. RPBE's error is mostly that of NH₃ and two alkanes, which it binds too weakly or not at all. In rev-vdW-DF2, 7 differences between them of over 0.2 eV (0.61 on average) were 25% off, and 100% had the right sign. So rev-vdW-DF2 missed our pass mark (0.2 eV and 25%, with differences under 50% off and 85% right in sign). Trends between faces are barely tested. No measured case had a halogen, a precursor or a large ligand, or was on Mo or a compound.", "In all 26 whole reactions that were checked against tabulated enthalpies (of metal halides, carbonyls and RuO₄), all four methods put the way from the gaseous precursor to the film too far uphill, by a mean 1.6 to 1.9 eV a molecule (47% to 57% of the mean size). Their spread doesn't show this error, and how it's shared among the steps is unknown.", "A random 75 early fragments were searched again, about three times as hard and from another seed. In rev-vdW-DF2 that found a state over 0.1 eV lower (3% of a mean formation energy) in 6 of them, by at most 0.8 eV. The larger ones among them had had about 50 to 65 starts on PET-MAD, where later ones have 112."], "first_starts_that_became_something_else_on_PET-MAD": {"Al* + CH2CHCH2*": 1}, "formation_energy_eV": {"reaction": "Al(solid) + 3 CH4(g) → Al(CH2CHCH2)* + 3.5 H2(g)", "rev-vdW-DF2": 1.66, "r²SCAN+rVV10": 1.93, "optB88-vdW": 1.53, "RPBE": 2.77, "range": "1.24 eV, 63% of their mean size (0.40 eV without RPBE)", "signs": "agree"}, "in_rev-vdW-DF2": {"bonded": "Al to 4 Al; C to 1 Al (×3)", "bonds_to_the_slab_Å": {"Al1–Al(s)": [2.62, 2.62, 2.63, 2.74], "C2–Al(s)": [2.14], "C5–Al(s)": [2.05], "C7–Al(s)": [2.04]}, "own_bonds_Å": {"Al1–C2": 2.37, "C2–H3": 1.11, "C2–H4": 1.13, "C2–C5": 1.55, "C5–H6": 1.11, "C5–C7": 1.55, "C7–H8": 1.1, "C7–H9": 1.11}, "bader_charge_e": -1.88, "bader_charges_e": {"Al1": 0.23, "C2": -0.8, "H3": 0.01, "H4": -0.07, "C5": -0.56, "H6": -0.01, "C7": -0.64, "H8": -0.01, "H9": -0.02}, "work_function_eV": {"clean": 4.22, "with_it": 4.07}, "largest_move_of_a_slab_atom_Å": 0.17, "poses_and_their_eV_above_it_on_the_structures_mesh": [["Al to 4 Al; C to 1 Al (×3)", 0.0], ["Al to 4 Al; C to 1 Al (×2)", 0.06], ["Al to 2 Al; C to 1 Al (×2)", 0.16]], "structure_Å": "Al1 0.00 0.00 1.68; C2 2.14 0.96 2.02; H3 2.95 0.25 2.27; H4 1.47 0.91 2.93; C5 2.69 2.40 1.91; H6 3.44 2.52 2.72; C7 1.64 3.53 2.00; H8 2.09 4.40 2.52; H9 0.75 3.24 2.59; Al(s) 0.39 -2.06 0.08; Al(s) -0.51 1.89 -0.06; Al(s) 1.96 0.35 -0.02; Al(s) -2.08 -0.47 -0.05; Al(s) 3.56 2.65 0.08; Al(s) 1.14 4.18 0.13"}, "doubts": ["Some of these results are doubtful; see the notes after them."], "notes_on_the_results": {"doubts": ["In DFT 1 of its 5 starts didn't stay whole, and the lowest of those became Al* + CH2CHCH2*, so this minimum may be a high and short-lived one, whose energy is no guide to how strongly the face binds it."]}, "run_times": ["a search for a fragment's poses with the learned potential PET-MAD (93 atoms): 610 s on 16 vCPUs (AMD EPYC).", "relaxations with a learned potential, and not DFT (93 atoms): 10 s on one shared H100.", "rev-vdW-DF2 relaxation of a slab, 6 runs (84 to 93 atoms): 53 to 247 s each on 16 vCPUs (AMD EPYC, Intel Xeon).", "rev-vdW-DF2 single point on a slab, with a search for lower electronic states, 4 runs (84 to 93 atoms): 25 to 516 s each on 16 vCPUs (AMD EPYC, Intel Xeon).", "r²SCAN+rVV10 single point on a slab, with a search for lower electronic states, 2 runs (84 to 93 atoms): 214 to 227 s each on 16 vCPUs (Intel Xeon).", "optB88-vdW single point on a slab, with a search for lower electronic states, 2 runs (84 to 93 atoms): 37 to 101 s each on 16 vCPUs (AMD EPYC, Intel Xeon).", "RPBE single point on a slab, with a search for lower electronic states, 2 runs (84 to 93 atoms): 39 to 58 s each on 16 vCPUs (Intel Xeon).", "rev-vdW-DF2 force constants of an adsorbate by finite differences in the DFT code, 2 runs (93 atoms): 232 to 992 s each on 16 vCPUs (AMD EPYC, Intel Xeon)."]}